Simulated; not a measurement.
{"formula": "Mg4Ag", "space_group": "I4/m", "property": "electric field gradients and quadrupole couplings", "method": {"name": "r²SCAN", "program": "dft", "known_error": "In our tests on 74 crystals, 83 quadrupole couplings of various elements lay typically 10% from the measured ones, and within 25% four times in five, though small ones can be far off."}, "notes": ["The gradients are for atoms at rest. Vzz is the tensor's principal value of largest size. A coupling is the size of eQVzz/h, for the isotope's tabulated quadrupole moment Q (Stone, IAEA, INDC(NDS)-0833, 2021)."], "caution": "Some of these results are doubtful; see the notes after them.", "values": {"sites": {"Mg": {"Vzz_1e21_V_per_m2": 0.39, "asymmetry": 0.1, "Vzz_axis": "at right angles to c", "isotope": "25Mg", "quadrupole_coupling_size_MHz": 1.88, "highest_NQR_line_MHz": 0.564}, "Ag": {"Vzz_1e21_V_per_m2": -0.39, "asymmetry": 0.0}}}, "structure": {"cell": {"a": 7.848, "c": 3.341}, "sites": [["Mg", "8h", 0.219, 0.4156, 0], ["Ag", "2a", 0, 0, 0]], "relaxed_in": "r²SCAN", "starting_structure": "a calculated one from the Alexandria database"}, "ground_state": {"method": "r²SCAN", "program": "dft", "energy_above_hull_meV_per_atom": 34, "magnetic_order": "none"}, "notes_on_the_results": {"notes": ["Among the atoms of Mg, Vzz lies along 2 different directions.", "At Ag, a coarser mesh of k-points may change the gradient by up to a quarter, or by 0.04 × 10²¹ V/m² where it is small."]}, "run_times": {"this_property": ["r²SCAN single point with electric field gradients (5 atoms, 3,993 k-points): 12 s on 16 vCPUs (AMD EPYC).", "r²SCAN single point with electric field gradients (5 atoms, 2,187 k-points): 19 s on 4 vCPUs (AMD EPYC).", "Together these used 4.5 vCPU-minutes."]}}